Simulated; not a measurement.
{"formula": "NiPt2Zn8", "space_group": "Immm", "property": "orbital make-up of the electronic states", "method": {"name": "r²SCAN, with Löwdin's projections of the states", "program": "our DFT code", "known_error": "In our tests on 61 crystals, our DFT code and VASP agreed within 0.05 eV on a centre and 1 point on a share nine times in ten, but another choice of orbitals often changes a share by 10 to 60% of itself, and typically moves a centre by 0.1 eV, or by 0.3 for an early metal's d and 0.7 for a metal's p."}, "notes": ["Our DFT code projects the states on free atoms' orbitals, made orthogonal by Löwdin's method, and our own script averages over energy, so counts and shares are approximate.", "A shell's centre is the mean energy of the middle 80% of its filled states, over all its element's atoms, and its marks are the means around their 10% and 90% points. Its count includes its share of the bonds, so a formally empty shell has one too.", "In our tests against measurement (in arXiv:1505.05245 and arXiv:2007.11150), r²SCAN put the d states of Zn and Cd 1.6 to 3.2 eV too high.", "Energies are from the Fermi level, and states are counted down to −12 eV, or −17 for Zn 3d. A shell may have gaps between its marks, so its centre is a mean and needn't be a level. Weight in a distant band can pull a mark far out, and the centre too.", "Densities of states are of both spins, and are converged to about 5%, except beside narrow peaks and in dips. Those at the Fermi level are averaged over about 0.1 eV, so beside a steep edge they take in its tail.", "These states are calculated without spin–orbit coupling, which would split Pt 5d."], "caution": "Some of these results are doubtful; see the notes after them.", "structure": {"cell": {"a": 4.051, "b": 6.718, "c": 11.36}, "sites": [["Ni", "2a", 0, 0, 0], ["Pt", "4i", 0, 0, 0.297], ["Zn", "4h", 0, 0.1975, 0.5], ["Zn", "4j", 0.5, 0, 0.1439], ["Zn", "8l", 0, 0.2838, 0.142]], "relaxed_in": "r²SCAN", "starting_structure": "a calculated one from the Alexandria database"}, "values": {"filled_shells": {"Ni 3d": {"electrons_per_atom": 9.1, "centre_eV": -1.83, "lower_mark_eV": -3.0, "upper_mark_eV": -1.0}, "Pt 5d": {"electrons_per_atom": 9.4, "centre_eV": -3.66, "lower_mark_eV": -6.3, "upper_mark_eV": -2.1}, "Zn 3d": {"electrons_per_atom": 10.0, "centre_eV": -7.64, "lower_mark_eV": -8.2, "upper_mark_eV": -6.9}}, "states_at_the_fermi_level_per_eV_per_atom": 0.25, "mean_states_per_eV_per_atom_in_ranges_from_the_fermi_level": {"−1.5 to 0 eV": 0.38, "−0.3 to 0 eV": 0.31, "0 to 0.3 eV": 0.24, "0 to 1.5 eV": 0.25}, "shares_at_the_fermi_level_percent": {"Ni 3d": 16, "Pt 5d": 11, "Zn 3d": 2, "the rest": 72}, "states_at_the_fermi_level_per_eV_per_atom_of_its_element": {"Ni 3d": 0.45, "Pt 5d": 0.15, "Zn 3d": 0.006}}, "ground_state": {"method": "r²SCAN", "program": "our DFT code", "energy_above_hull_meV_per_atom": 38, "magnetic_order": "none"}, "notes_on_the_results": {"notes": ["Within 1.5 eV of the Fermi level the density of states, per eV and atom and averaged over about 0.1 eV, is highest (0.62) at the lower end of that range. Within 1.5 eV of the Fermi level it is lowest (0.22) at the upper end of that range.", "The rest of the states lies in shells that aren't named, such as most elements' outer s, or in no orbital, as between the atoms. At the Fermi level it is so large that the named shells are a poor description. Most metals' empty p shells aren't projected on, so their neighbours' counts and shares take in part of that weight."]}, "run_times": {"this_property": ["Our DFT code, r²SCAN single point with density of states (11 atoms, 9×9×9 k-mesh, 17×17×17 k-mesh for the density of states): 46 s on 16 vCPUs (AMD EPYC)."]}}